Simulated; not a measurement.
{"formula": "CaMgIn2Cl6", "space_group": "R-3", "property": "band gap", "method": {"name": "HSE06, without phonons or spin–orbit coupling, but for the values that name the coupling", "program": "dft"}, "notes": ["Coordinates of k are in the reciprocal axes of the conventional cell."], "caution": "The crystal's structure or ground state is in some doubt; see the notes after the results.", "structure": {"cell": {"a": 7.302, "c": 17.171}, "sites": [["Ca", "3a", 0, 0, 0], ["Mg", "3b", 0, 0, 0.5], ["In", "6c", 0, 0, 0.2637], ["Cl", "18f", 0.0206, 0.4463, 0.2502]], "relaxed_in": "r²SCAN+rVV10", "starting_structure": "a calculated one from the Alexandria database"}, "values": {"band_gap_eV": 4.41, "gap_type": "direct", "valence_top_at": "zone-boundary point k = (0, 0.5, 1)", "conduction_bottom_at": "zone-boundary point k = (0, 0.5, 1)", "least_direct_gap_eV": 4.41, "band_gap_with_spin_orbit_eV": 4.38}, "ground_state": {"method": "r²SCAN+rVV10", "program": "dft", "energy_above_hull_meV_per_atom": 24, "band_gap_eV": 3.84, "magnetic_order": "none"}, "notes_on_the_results": {"notes": ["The gap with spin–orbit coupling is HSE06's, less the 0.03 eV that the coupling takes from the gap in r²SCAN on this structure.", "The remaining notes are on the crystal's structure and ground state.", "The crystal's relaxation moved far from the starting structure.", "The crystal's relaxation began in space group R3 with 10 atoms in the primitive cell, and ended within 0.03 Å of the higher symmetry of space group R-3."], "on_the_method": {"known_error": "In our tests on ten ionic halides to which it gave 4 to 6 eV, HSE06 was 1.1 to 2.6 eV narrower than the measured band gap."}}, "run_times": {"this_property": ["HSE06 single point with band energies (10 atoms, 3×3×3 k-mesh, bands at 3 k-points): 23 s on 16 vCPUs (Intel Xeon).", "r²SCAN single point, 2 runs (10 atoms): 7 s (50 k-points) and 14 s (162 k-points) on 4 vCPUs (Intel Xeon).", "r²SCAN single point with band energies, 2 runs (10 atoms, 50 k-points): 10 s (bands at 8 k-points) and 15 s (bands at 41 k-points) on 4 vCPUs (Intel Xeon).", "r²SCAN+SOC single point with band energies (10 atoms, 50 k-points, with a search for the band edges over many further k-points): 9 s on 16 vCPUs (AMD EPYC).", "Together these used 12 vCPU-minutes.", "Of these, the runs added for a study of the band edges with spin–orbit coupling (methods run: r²SCAN, r²SCAN+SOC) used 5.5 vCPU-minutes.", "A calculation may also rest on runs that weren't added for it."]}}